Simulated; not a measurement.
{"formula": "Y2MgPd", "space_group": "P4/mmm", "property": "optical response and colour of a metal", "method": {"name": "r²SCAN", "program": "dft", "known_error": "In our tests on 21 metals, its reflectance near 633 nm missed the measured one by 4 percentage points in the median, but by 19 to 28 in copper, TiN and AuAl₂, and in an earlier test by 38 in VN."}, "notes": ["The spectrum is that of independent particles, without local fields or spin–orbit coupling. The free electrons' damping isn't calculated, but taken as 0.1 eV. The transitions between bands are smeared by 0.1 eV, and their lifetimes, which would smooth peaks and dips, are left out.", "A reflectance is a flat surface's at normal incidence, and the colour is that of its mirror reflection in daylight. They and ε are means over polarisations. The film is free-standing and has that mean ε, and the sunlight is AM1.5G. The sphere is far smaller than the wavelength, and a value for a range is a mean over photon energy.", "The lowest plasmon is taken as the first energy at which ε₁ rises through zero with an ε₂ under 2, or under 5 if that zero is sharp. The strongest peak of energy loss can lie far higher. Over 8 eV ε₁ often grazes zero, so the plasmon can be many eV wide, and another zero could have counted. Its energy hasn't been tested against measurement."], "values": {"unscreened_plasma_energy_of_free_electrons_eV": 3.96, "least_unscreened_plasma_energy_over_polarisations_eV": 3.37, "polarisation_of_plasmon_and_onset": "across c", "lowest_plasmon_eV": 11.35, "interband_onset_eV": null, "reflectance_percent": {"450 nm": 46, "550 nm": 52, "633 nm": 49, "650 nm": 50}, "permittivity_at_633_nm": {"ε1": -2.7, "ε2": 11}, "interband_ε2": {"0.5 eV": 78, "0.75 eV": 52, "1 eV": 27, "1.25 eV": 19, "1.5 eV": 14, "2 eV": 11, "3 eV": 6.3, "5 eV": 8.2}, "plasmonic_quality_−ε1/ε2_at_633_nm": 0.24, "colour_CIELAB": {"L*": 77, "a*": -3, "b*": 5, "C*": 6}, "sunlight_absorbed_by_an_opaque_piece_percent": 40, "daylight_through_a_10_nm_film_percent": 37, "width_of_hyperbolic_range_eV": 0.0, "absorption_of_a_small_sphere_in_water_um2_per_um3": {"400 to 700 nm": 28, "700 to 1350 nm": 7.3}, "mean_interband_ε2_from_800_to_2500_nm": 35}, "structure": {"cell": {"a": 3.596, "c": 7.563}, "sites": [["Y", "2g", 0, 0, 0.2801], ["Mg", "1c", 0.5, 0.5, 0], ["Pd", "1d", 0.5, 0.5, 0.5]], "relaxed_in": "r²SCAN", "starting_structure": "a calculated one from the Alexandria database"}, "ground_state": {"method": "r²SCAN", "program": "dft", "energy_above_hull_meV_per_atom": 39, "magnetic_order": "none"}, "notes_on_the_results": {"notes": ["The free electrons' plasma energy is 3.96 eV (4.2 across c and 3.4 along c). The plasmon is given for light polarised across c, where the crystal conducts best. That polarisation's ε₁ first rises through zero at 3.03 eV, but with an ε₂ of 6.1 that is too damped to count as a plasmon. The lowest zero that is sharp, or has little loss, is the plasmon at 11.35 eV.", "Up to 8 eV, the mean ε₂ of the transitions between bands has a local peak of 9.0 at 5.3 eV. For light polarised across c, the ε₂ of the transitions between bands is already over 1 at 0.3 eV, the lowest energy that is looked at, so no onset is given. A clear window, in which it stays under 1 just above the plasmon, is looked for only where the plasmon lies under 5 eV.", "At 633 nm, by axis, ε is −0.60 + 9.7i across c and −6.9 + 14i along c. Depending on the polarisation, it reflects 43% across c and 60% along c, a contrast of 17 points.", "The absorption of a small sphere of it in water has no strong, clear peak between 0.5 and 5 eV. The sphere's plasmon needs ε₁ near −3.5 and a small ε₂.", "From 3.04 eV to 3.52 eV, ε₁ is negative for one polarisation and positive for another, and that is the widest of several such stretches. But to count as hyperbolic it has to be larger in size than ε₂ in both, and no such range is 0.05 eV wide. Within that stretch it comes nearest at 3.28 eV, where ε is 1.7 + 6.9i across c and −1.9 + 4.9i along c."]}, "run_times": {"this_property": ["r²SCAN single point with independent-particle optics (4 atoms, 576 k-points, 70 bands, k·p interpolation between the k-points): 32 s on 4 vCPUs (AMD EPYC)."]}}